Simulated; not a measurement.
{"formula": "PdTeBrCl", "space_group": "P-1", "property": "relaxed structure and formation energy", "method": {"name": "r²SCAN+rVV10", "program": "dft", "known_error": "On layered crystals in our tests, it missed measured formation enthalpies by 0.08 eV per atom and volumes by 1.9% on average. Its competing phases and elements may have used any of our builds. Put on one zero, their energies agreed within 0.13 meV per atom in nine of ten, but about one magnetic run in fifty ended in another state."}, "notes": ["The values with spin–orbit coupling rest on a further run, with no atom moved. All the others leave it out.", "The hull is built from a list of measured and predicted phases of these elements, in the same method. Most of those were relaxed by a learned potential and then loosely by DFT, which in a few left the potential's cell as it was.", "In our tests the cohesive energies of 22 transition metals missed by 0.4 eV per atom on average, and a compound carries its elements' errors in proportion.", "Our list of phases has no other structure of this formula, so none was compared."], "caution": "Some of these results are doubtful; see the notes after them.", "structure": {"cell": {"a": 4.015, "b": 6.819, "c": 7.919, "alpha": 71.22, "beta": 84.09, "gamma": 85.25}, "sites": [["Pd", "2i", 0.235, 0.2562, 0.4908], ["Te", "2i", 0.3166, 0.9891, 0.3211], ["Br", "2i", 0.1816, 0.48, 0.7009], ["Cl", "2i", 0.3104, 0.8054, 0.9316]], "relaxed_in": "r²SCAN+rVV10", "before_relaxation": {"source": "a calculated one, made by putting other elements into a structure from the Materials Project or the Crystallography Open Database and relaxing it with the learned potential PET-OMat", "space_group": "P-1", "cell": {"a": 4.195, "b": 6.896, "c": 8.713, "alpha": 70.96, "beta": 82.79, "gamma": 83.66}, "sites": [["Pd", "2i", 0.2293, 0.2529, 0.4958], ["Te", "2i", 0.332, 0.9917, 0.3358], ["Br", "2i", 0.1548, 0.4774, 0.6859], ["Cl", "2i", 0.3238, 0.8111, 0.9004]]}}, "values": {"formation_energy_eV_per_atom": -0.542, "energy_above_hull_meV_per_atom": 4, "cohesive_energy_eV_per_atom": 2.98, "band_gap_eV": 1.0, "gap_is_direct": false, "least_direct_gap_eV": 1.16, "density_g_per_cm3": 5.69, "volume_Å3_per_atom": 25.48, "magnetic_order": "none", "formation_energy_with_spin_orbit_eV_per_atom": -0.535, "band_gap_with_spin_orbit_eV": 0.98, "least_direct_gap_with_spin_orbit_eV": 1.14, "dimensions_of_bonding": 2, "is_polar": false, "nearest_neighbours_Å": {"Te–Cl": 2.48, "Pd–Br": 2.57}, "neighbours": {"Pd": "3 Br (1 at 2.57, 1 at 2.58 and 1 at 3.04 Å) and 3 Te (1 at 2.57, 1 at 2.59 and 1 at 2.87 Å)", "Te": "1 Cl at 2.48 Å and 3 Pd (1 at 2.57, 1 at 2.59 and 1 at 2.87 Å)", "Br": "3 Pd (1 at 2.57, 1 at 2.58 and 1 at 3.04 Å, the nearest two 93° apart)", "Cl": "1 Te at 2.48 Å"}, "shortest_distances_of_other_pairs_Å": {"Pd–Pd": 3.72}, "lowest_mixture_of_other_formulas": [{"formula": "PdTeBr", "space_group": "P4_2/mmc", "share_of_atoms": 0.5, "formation_energy_eV_per_atom": -0.436, "structure_is_by_analogy": true}, {"formula": "TeCl4", "space_group": "C2/c", "share_of_atoms": 0.26, "formation_energy_eV_per_atom": -0.803, "structure_is_from": "the Materials Project"}, {"formula": "PdBr2", "space_group": "P2_1/c", "share_of_atoms": 0.125, "formation_energy_eV_per_atom": -0.4, "structure_is_by_analogy": true}, {"formula": "Pd4Te3Cl4", "space_group": "P-1", "share_of_atoms": 0.115, "formation_energy_eV_per_atom": -0.599, "structure_is_by_analogy": true}], "energy_above_that_mixture_meV_per_atom": 4}, "notes_on_the_results": {"notes": ["DFT reaches this structure both by itself and after a learned potential has taken the relaxation's first steps. No distortion of lower symmetry was looked for, except any that an order of spins or orbitals brings, so the crystal may be unstable against one.", "Through its 3 Br, Pd shares edges with 2 Pd, and corners with 2 Pd (Pd–Br–Pd 91°). That count leaves out Te and Cl.", "The strongest bonds, judged by their lengths, form layers, and the shortest contact between those is Br–Cl at 3.46 Å.", "The formation energy is relative to fcc Pd (ferromagnetic in r²SCAN+rVV10, unlike the real metal; the moments lower that metal by about 10 meV per Pd atom), trigonal Te, solid Br₂ and Cl₂ molecules.", "No moments survive from a start with parallel spins.", "The band gap is indirect, from a point near k = (0.02, 0.09, 0.18) to a point near k = (0.18, −0.27, 0.24). The least direct gap lies at a point near k = (0.18, −0.23, 0.25). Here k is in the reciprocal axes of the conventional cell.", "In our tests on compounds of Rh, Ir, Pd, Pt or Au with oxygen or a halogen, so narrow a gap in r²SCAN+rVV10 was typically 45 to 65% narrower than HSE06's, which may itself be too wide."]}, "run_times": {"relaxation_and_ground_state": ["r²SCAN+rVV10 single point, 3 runs (8 atoms): from 10 s (36 k-points) to 27 s (54 k-points, spin-polarised) on 4 vCPUs (Intel Xeon), summing to 50 s.", "r²SCAN+rVV10 relaxation, 4 runs (8 atoms): from 7 s (36 k-points, 7 steps) to 20 s (54 k-points, 12 steps) on 16 vCPUs (Intel Xeon), summing to 54 s.", "r²SCAN+rVV10 single point with band energies, 2 runs (8 atoms, 54 k-points): 3 s (bands at 68 k-points) and 4 s (bands at 185 k-points) on 16 vCPUs (AMD EPYC).", "r²SCAN+rVV10 single point with band energies (8 atoms, 54 k-points, bands at 45 k-points): 19 s on 4 vCPUs (Intel Xeon).", "r²SCAN+rVV10+SOC single point with band energies (8 atoms, 36 k-points, bands at 17 k-points): 8 s on 16 vCPUs (Intel Xeon).", "Together these used 23 vCPU-minutes."]}}